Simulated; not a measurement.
{"formula": "MgNb2O6", "space_group": "Pbcn", "property": "point defect", "of": {"defect": "N on O's site", "site": ["O", "8d", 0.2444, 0.375, 0.4202]}, "method": {"name": "r²SCAN supercell at one k-point, searched from several starting structures in PBEsol, relaxed in VASP, given its energies by single points in our DFT code, corrected for its size, and set against HSE06's band edges, with VASP's changes of energy in a larger supercell of 288 atoms", "program": "VASP 6.6.1 for the supercells' structures, with our DFT code for their energies, our DFT code for the band edges and the permittivity, and pydefect 0.10.1 for the correction", "known_error": "Twenty-four acceptors' levels were 0.26 eV from measured ones on average, and mostly too deep; formation energies were 0.5 eV off for Schottky and Frenkel pairs, nearly all in halides, and a like calculation of neutral oxygen vacancies was 0.8 eV off; those tests had no larger supercell, with which 21 acceptors' error fell from 0.22 to 0.16 eV. All those tests but the oxygen vacancies' had VASP's energies for the supercells, and not our DFT code's. The cells weren't relaxed again in our DFT code, which would usually change the energies only slightly. A capture's relaxation and emission peak are more sensitive to that."}, "notes": ["The remaining notes are on the crystal's structure and ground state.", "In a wide-gap oxide of Ti, V, Nb, Ta, Mo or W, the gap in r²SCAN is typically 0 to 15% below the measured edge of absorption, by our tests."], "caution": "Some of these results are doubtful; see the notes after them.", "structure": {"cell": {"a": 14.218, "b": 5.716, "c": 5.028}, "sites": [["Mg", "4c", 0, 0.1655, 0.25], ["Nb", "8d", 0.1597, 0.3161, 0.748], ["O", "8d", 0.0793, 0.1154, 0.5904], ["O", "8d", 0.0958, 0.3948, 0.0714], ["O", "8d", 0.2444, 0.375, 0.4202]], "relaxed_in": "r²SCAN", "starting_structure": "a measured one from the Crystallography Open Database"}, "values": {"host_band_gap_eV": 5.2, "stable_charges": [3, 2, 0, -1], "further_charges_may_be_stable": true, "transition_levels": [{"charges": "+3/+2", "above_valence_band_eV": 1.71, "below_conduction_band_eV": 3.49}, {"charges": "+2/0", "above_valence_band_eV": 1.85, "below_conduction_band_eV": 3.35}, {"charges": "0/-1", "above_valence_band_eV": 2.15, "below_conduction_band_eV": 3.05}], "formation_energy_with_fermi_level_at_valence_band_top_eV": {"+3": -2.87, "+2": -1.16, "+1": 0.72, "0": 2.54, "-1": 4.69}, "formation_energy_with_fermi_level_in_mid_gap_eV": 2.09, "growth_for_these_energies": {"favours_the_defect": "most", "chemical_potentials_from_elements_at_0_K_eV": {"N": -1.03, "O": -3.53}, "in_equilibrium_with": ["N₂ gas at 1000 K and 1 bar", "solid Mg₄Nb₂O₉ from the Materials Project", "solid NbN from the Materials Project"]}, "unpaired_electrons": {"+3": 0, "+2": 1, "0": 1, "-1": 0}, "capture_of_a_carrier": {"charge_before": 0, "captures": "electron", "zero_phonon_line_eV": 3.05, "relaxation_energy_eV": 1.15, "mean_phonon_energy_meV": 60, "huang_rhys_factor": null, "classical_barrier_to_nonradiative_capture_eV": null, "emission_peak_if_radiative_eV": 1.9, "emission_width_at_300_K_eV": 0.68}}, "ground_state": {"method": "r²SCAN", "program": "our DFT code", "energy_above_hull_meV_per_atom": 0, "magnetic_order": "none"}, "notes_on_the_results": {"notes": ["Charges from +3 to −1 were calculated, in a supercell of 144 atoms whose images lie 11.4 Å apart. There, at one mean-value k-point, away from Γ, VASP relaxed 123 defect structures with PBEsol, and then, with r²SCAN, the best at each charge that the defect held. A relaxation stops, often at its first step in the second functional, once it is predicted to gain under 4 meV more in the first or 8 meV in the second, and that gain is counted. One that runs out of steps may have up to 50 meV left. The size correction (after Kumagai and Oba) uses a static permittivity of 14 to 32 by axis. Each of three sites of O had its own search through the charges. The numbers here are for the site O3, on which the defect costs least in r²SCAN, to within 0.05 eV, at a charge of 0.", "Aligned by the mean electrostatic potential, HSE06's valence-band top lies 0.74 eV below r²SCAN's, and its conduction-band bottom 0.42 eV above r²SCAN's, whose gap is 4.05 eV with the supercell's settings. Unless it is said below, a deep level stays put while those edges move, so its depth changes by that edge's shift.", "The formation energies and levels are from single points in our DFT code with r²SCAN, at the same k-point, on the structures that VASP relaxed: the perfect cell's and the defect's at charges of +3, +2, +1, 0 and −1. The elements' energies are our DFT code's too, as the chemical potentials are. The structures, the spins, the orbitals that decide which states count, the changes in the larger supercell and the relaxation that follows a capture are VASP's. So are r²SCAN's own gap and band edges above, and the energy by which the perfect crystal traps a carrier, which therefore compares only roughly with the energies here. Any other structure's energy is VASP's, plus the two codes' difference at the nearest of those charges.", "With r²SCAN, VASP also relaxed the states that are stable or nearly so in a larger supercell, of 288 atoms whose images lie 15.2 Å apart, and corrected them likewise. That changed their energies by −0.14 eV at +3, −0.04 eV at +2, −0.04 eV at +1, 0.00 eV at 0 and −0.02 eV at −1. The results include those changes, while the structures, the relaxation that follows a capture and any other state's energy are the first cell's. Counting from the valence-band top, the first cell alone gave (+3/+2) at 1.61 eV; (+2/0) at 1.83 eV; (0/−1) at 2.17 eV. A still larger cell might move (+3/+2) by up to as much again, either way.", "The level (+2/0) takes more than one electron at once, but there the charge +1 lies 0.03 eV higher, so near that a negative U isn't shown.", "At a charge of −1, it has 3 Nb at 1.93 to 2.21 Å, where O had 3 Nb at 1.95 to 2.31 Å. At a charge of 0, with one unpaired electron and 66% of the atoms' spin on one N, it has 3 Nb at 2.06 to 2.29 Å, where O had 3 Nb at 1.95 to 2.31 Å. At a charge of +2, with one unpaired electron and 78% of the atoms' spin on one N and one O, it has 1 O at 1.32 Å, where O had 3 Nb at 1.95 to 2.31 Å (of which 3 Nb are now 2.21 to 2.71 Å away), and lies 0.6 Å off the site, and one O atom has moved 1.1 Å towards the defect's site. At a charge of +3, it has 2 O at 1.39 to 1.46 Å and 1 Nb at 2.12 Å, where O had 3 Nb at 1.95 to 2.31 Å (of which 2 Nb are now 2.68 to 3.55 Å away), and lies 1.4 Å off the site.", "At a charge of +1 it or the atoms near it can rearrange, but the best such structure that was found misses being stable by 0.03 eV where it comes nearest: it has 1 O at 1.49 Å and 3 Nb at 2.15 to 2.26 Å, where O had 3 Nb at 1.95 to 2.31 Å, and lies 0.6 Å off the site.", "At a charge of 0 the defect can capture an electron from the conduction-band bottom, which frees 3.05 eV. The atoms then move, by 2.3 amu^½ Å in mass-weighted distance, and give 1.15 eV to phonons, so the emission peaks at 1.90 eV. Of that relaxation, 0.30 eV is the correction for the cell's size, mostly for the ions' polarisation beyond it. The motion and its forces are only those within the cell. By the forces that set off that motion, the phonons' mean energy is 60 meV. That makes the band 0.62 eV wide at half its height in the cold, and 0.68 eV at 300 K. The classical barrier to capture and the Huang–Rhys factor are too sensitive to the small forces that were left on the initial structure to be given. Any error in HSE06's gap passes into these energies. Stiff modes rule the phonons' mean energy, so a Huang–Rhys factor made from it would be a lower bound. The electron is taken from its band's edge, though by this method it first traps itself in this crystal, by 0.65 eV, which would lower the zero-phonon line by as much. In our tests in GaN, this method's emission peaks were 0.15 to 0.9 eV too low.", "The levels on the other sites are only for information, and are from r²SCAN's energies in the first supercell, counted from HSE06's valence-band top. On O2 it costs 0.13 eV more in mid-gap, and has (+3/0) at 1.97 eV; (0/−1) at 2.18 eV. On O1 it costs 0.56 eV more in mid-gap, and has (+3/+2) at 1.50 eV; (+2/+1) at 2.15 eV; (+1/0) at 2.23 eV; (0/−1) at 2.24 eV.", "N₂ and O₂ are taken as no richer than at 1000 K and 1 bar, and all else is at 0 K. With the Fermi level less than 0.96 eV above the valence-band top, or less than 0.51 eV below the conduction-band bottom, its energy is below zero, so it would form until it had pushed the Fermi level back.", "No charge more positive than +3 was calculated, though it may reach one, so a level may be missing, and the formation energy too high. Only the nearest neighbours are listed, so longer bonds may be left out. An element's sites are numbered in the order in which the structure lists them. In such a compound of Nb, HSE06's gap may be too wide as well as too narrow, and the levels' depths err with it. The edges' error also passes into the formation energies of charged states, and of those with a shallow or localised carrier."]}, "run_times": {"this_property": ["Our DFT code, r²SCAN single point (36 atoms, 24 k-points): 10 s on 4 vCPUs (AMD EPYC 9R45).", "Our DFT code, HSE06 single point with band energies (36 atoms, 18 k-points, bands at 6 k-points): 3.7 min on 16 vCPUs (AMD EPYC).", "Our DFT code, r²SCAN single point with band energies (36 atoms, 50 k-points, bands at 4 k-points): 7 s on 16 vCPUs (AMD EPYC).", "Our DFT code, r²SCAN DFPT Γ-point phonons, permittivity and Born charges with their ground state (36 atoms, 24 k-points, further k-points of its own for the field's response): 1.8 min on 16 vCPUs (Intel Xeon).", "pydefect, finite-size charge corrections, 143 runs: 2 to 6 s each on 4 vCPUs, summing to 7.1 min.", "Our DFT code, r²SCAN single point, 6 runs (144 atoms, 1 k-point): from 2.3 min (charged cell) to 5.4 min (spin-polarised) on 4 vCPUs (Intel Xeon), summing to 20 min.", "Its runs, timed or not, include those on the perfect crystal, and any on an element, but not those behind its hull of competing phases."]}}